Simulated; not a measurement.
{"material": "amorphous Al₃₆B₂₉Ba₁₈Y₁₇ oxide", "family": "silicate glasses and oxynitrides", "design": {"base": "Al", "second": "Ba", "second_percent": 18, "third": "B", "third_percent": 29, "fourth": "Y", "fourth_percent": 17, "nitrogen": 0}, "nominal_atomic_percent": {"Al": 14.94, "B": 12.03, "Ba": 7.47, "O": 58.51, "Y": 7.05}, "method": "One cell of this glass, which learned potentials quenched from the melt and DFT then relaxed. One cell's values scatter about the glass's. Springs kept the hot anions from pairing. So fast a quench leaves more disorder than a real glass has, and the composition may really crystallise or unmix. VASP then calculated the cells in r²SCAN+rVV10 at one k-point, without spin. A cell counts as relaxed if no force is over 0.15 eV/Å. A learned potential proposes how the ions follow a strain or a field, and directions in which it slides are pinned. That can leave one cell's modulus a fifth too high. The moduli are Voigt's averages, an upper bound. Neighbours are counted within 1.32 times the cation's usual distance to its three nearest anions, and their means are over the cations. The mean bond length averages each kind of bond's median. The formation energy is from the elements' crystals and molecules, whose runs had their own cutoff and k-meshes, with no correction. The electrons' responses are plain r²SCAN's. The spectrum is of independent electrons on a finer mesh, with the empty bands raised by HSE06's shift. Tauc's line is fitted where α is 30,000 to 200,000 per cm, and no gap is given where it ends well below the cells' lowest transitions. The index is at 633 nm, from ε∞ in a finite field, with that spectrum's dispersion.", "check_against_measurements": {"summary": "Against measurements on dense films and bulk glasses of oxides and oxynitrides, this method's mean error, and its root-mean-square error in a change, were: density 1% low and 5% (45 cases); Young's modulus 18% low and 21% (29 cases); index 1% high and 3% (34 cases); dielectric constant κ 3% low and 37% (76 cases); Tauc gap 13% low and 23% (31 cases, and 1 with no value). Over amorphous materials of all sorts, they were 1% high and 2% for 50 bond lengths, and 1% high and 13% for 53 coordination numbers. No formation energy or thermal conductivity was compared.", "properties": {"density": {"bar": "met", "least_change_taken_as_resolved": "12%"}, "Young's modulus": {"bar": "missed, with an error in a change of 21% (23% among films), against a bar of 11% and 64% for predicting no change", "least_change_taken_as_resolved": "26%"}, "refractive index": {"bar": "missed, with an error in a change of 4.1% among films, against a bar of 3.5% and 19% for predicting no change", "least_change_taken_as_resolved": "7%"}, "dielectric constant κ": {"bar": "missed, with an error in a change of 37% (45% among films), against a bar of 15% and 90% for predicting no change", "least_change_taken_as_resolved": "57%"}, "Tauc gap": {"bar": "missed, with an error in a change of 23%, against a bar of 9% and 39% for predicting no change", "least_change_taken_as_resolved": "26%"}, "mean bond length": {"bar": "missed, with an error in a change of 2.7% among films, against a bar of 2% and 22% for predicting no change", "least_change_taken_as_resolved": "4%"}, "mean coordination number": {"bar": "missed, with an error in a change of 13% (15% among films), against a bar of 10% and 69% for predicting no change", "least_change_taken_as_resolved": "17%"}}}, "atoms_in_the_cell": {"Al": 15, "B": 12, "Ba": 7, "O": 58, "Y": 7}, "density_g_per_cm3": 3.704, "youngs_modulus_gpa": 77.966, "mean_coordination": 4.805, "mean_bond_length_angstrom": 2.098, "formation_energy_ev_per_atom": -3.194, "static_dielectric_constant": 8.889, "refractive_index": 1.686, "tauc_gap_ev": 6.262, "bulk_modulus_gpa": 63.867, "shear_modulus_gpa": 30.067, "electronic_dielectric_constant": 2.793, "hse06_gap_between_levels_at_gamma_ev": 5.614, "failures": [], "structure_from_the_learned_potential": {"cubic_cell_side_angstrom": 11.091, "positions_angstrom": {"Al": [[9.325, 1.013, 7.678], [3.24, 10.817, 2.728], [5.061, 9.015, 3.013], [7.246, 8.342, 10.172], [2.332, 2.348, 4.08], [1.932, 5.355, 7.552], [1.133, 0.031, 8.625], [8.421, 0.983, 1.998], [1.653, 8.317, 7.641], [7.818, 5.392, 9.201], [0.751, 2.69, 7.01], [5.929, 10.827, 0.724], [4.224, 0.852, 8.756], [3.61, 4.776, 5.129], [10.222, 6.734, 7.32]], "B": [[0.93, 10.138, 5.967], [8.64, 3.852, 3.142], [7.104, 6.17, 0.847], [5.691, 9.328, 7.952], [9.191, 9.148, 8.479], [10.055, 0.779, 10.832], [8.893, 2.855, 9.796], [1.972, 5.408, 1.488], [9.209, 6.924, 4.843], [3.545, 7.167, 1.635], [3.608, 2.354, 6.371], [4.748, 1.925, 10.644]], "Ba": [[7.965, 3.974, 6.359], [5.427, 2.893, 2.787], [8.143, 9.678, 5.524], [1.628, 2.138, 0.392], [10.258, 5.802, 0.59], [4.459, 4.878, 10.251], [1.013, 8.309, 3.542]], "O": [[9.506, 7.891, 3.92], [6.241, 5.271, 1.3], [3.507, 5.76, 8.136], [1.155, 5.872, 2.492], [10.257, 6.278, 5.552], [1.2, 9.334, 9.02], [0.828, 6.736, 7.885], [7.93, 6.641, 5.22], [8.888, 8.571, 9.682], [4.26, 2.576, 0.612], [9.228, 5.678, 8.247], [4.735, 10.335, 1.897], [3.326, 8.31, 7.128], [4.779, 2.457, 9.379], [6.094, 8.372, 8.854], [3.653, 9.556, 4.011], [7.929, 6.882, 1.668], [8.981, 10.489, 8.254], [8.573, 2.341, 8.578], [3.494, 1.163, 3.653], [10.698, 3.199, 5.77], [4.679, 7.449, 2.358], [1.796, 10.735, 6.881], [9.566, 8.368, 7.417], [6.678, 8.725, 3.508], [5.017, 0.551, 10.569], [2.064, 5.35, 5.761], [0.075, 0.203, 10.29], [7.461, 4.236, 3.724], [1.316, 3.847, 8.13], [4.103, 1.249, 6.974], [10.649, 8.42, 1.242], [0.763, 2.486, 3.379], [3.024, 3.921, 3.712], [0.812, 8.786, 6.117], [8.411, 4.055, 10.234], [3.319, 5.808, 1.466], [8.895, 10.921, 3.242], [6.91, 9.394, 0.422], [0.392, 10.779, 4.918], [8.809, 2.484, 2.825], [1.827, 10.772, 1.755], [9.788, 2.15, 10.621], [7.234, 6.534, 10.54], [9.345, 0.171, 0.717], [8.745, 1.164, 6.05], [4.357, 3.414, 6.031], [5.012, 10.446, 8.243], [9.689, 4.687, 2.986], [6.786, 1.016, 1.52], [2.239, 2.308, 5.922], [2.688, 8.08, 1.15], [4.953, 5.904, 5.06], [0.014, 1.248, 7.793], [5.841, 9.015, 6.613], [1.523, 4.667, 0.463], [6.441, 5.325, 8.174], [2.562, 0.749, 9.314]], "Y": [[6.529, 6.398, 3.508], [10.203, 1.36, 4.412], [3.857, 10.17, 6.168], [1.133, 9.397, 0.207], [5.086, 6.768, 7.143], [0.454, 4.649, 4.244], [8.707, 9.003, 2.034]]}}, "structure_relaxed_by_dft": {"cubic_cell_side_angstrom": 11.094, "positions_angstrom": {"Al": [[9.326, 1.014, 7.677], [3.237, 10.814, 2.747], [5.065, 9.018, 3.013], [7.253, 8.344, 10.183], [2.336, 2.347, 4.083], [1.937, 5.37, 7.539], [1.131, 0.043, 8.642], [8.413, 0.984, 2.006], [1.645, 8.326, 7.648], [7.816, 5.399, 9.2], [0.739, 2.69, 7.001], [5.926, 10.824, 0.729], [4.228, 0.85, 8.764], [3.611, 4.789, 5.116], [10.225, 6.731, 7.316]], "B": [[0.92, 10.146, 5.974], [8.648, 3.859, 3.133], [7.111, 6.169, 0.844], [5.698, 9.336, 7.951], [9.2, 9.153, 8.483], [10.064, 0.791, 10.838], [8.902, 2.866, 9.802], [1.988, 5.387, 1.501], [9.219, 6.924, 4.841], [3.554, 7.154, 1.63], [3.6, 2.363, 6.376], [4.753, 1.923, 10.645]], "Ba": [[7.944, 3.963, 6.364], [5.44, 2.912, 2.77], [8.143, 9.677, 5.532], [1.622, 2.115, 0.476], [10.287, 5.809, 0.593], [4.441, 4.875, 10.253], [1.017, 8.292, 3.554]], "O": [[9.508, 7.896, 3.916], [6.245, 5.269, 1.298], [3.509, 5.77, 8.132], [1.164, 5.861, 2.499], [10.277, 6.284, 5.546], [1.174, 9.341, 9.02], [0.826, 6.74, 7.883], [7.939, 6.643, 5.229], [8.894, 8.584, 9.694], [4.248, 2.564, 0.615], [9.221, 5.675, 8.235], [4.721, 10.334, 1.896], [3.321, 8.322, 7.146], [4.79, 2.46, 9.376], [6.113, 8.384, 8.855], [3.65, 9.541, 4.013], [7.942, 6.884, 1.664], [8.997, 10.495, 8.25], [8.581, 2.34, 8.584], [3.501, 1.159, 3.665], [10.686, 3.199, 5.763], [4.694, 7.459, 2.339], [1.788, 10.744, 6.893], [9.565, 8.362, 7.421], [6.682, 8.731, 3.513], [5.037, 0.548, 10.564], [2.07, 5.372, 5.748], [0.082, 0.211, 10.297], [7.471, 4.252, 3.718], [1.298, 3.869, 8.1], [4.096, 1.254, 6.979], [10.668, 8.414, 1.248], [0.768, 2.481, 3.376], [3.032, 3.916, 3.711], [0.808, 8.789, 6.119], [8.403, 4.064, 10.239], [3.336, 5.79, 1.487], [8.892, 10.924, 3.246], [6.91, 9.393, 0.433], [0.379, 10.786, 4.921], [8.811, 2.488, 2.819], [1.815, 10.755, 1.785], [9.802, 2.167, 10.625], [7.236, 6.536, 10.539], [9.348, 0.187, 0.721], [8.742, 1.161, 6.048], [4.345, 3.429, 6.034], [5.007, 10.45, 8.24], [9.705, 4.688, 2.973], [6.775, 1.009, 1.534], [2.226, 2.32, 5.919], [2.682, 8.051, 1.126], [4.954, 5.919, 5.048], [0.011, 1.251, 7.794], [5.837, 9.02, 6.605], [1.541, 4.644, 0.471], [6.435, 5.332, 8.172], [2.567, 0.746, 9.335]], "Y": [[6.544, 6.404, 3.51], [10.199, 1.361, 4.407], [3.852, 10.175, 6.176], [1.145, 9.396, 0.204], [5.094, 6.776, 7.138], [0.45, 4.647, 4.244], [8.723, 9.003, 2.039]]}}, "run_times": ["melt and quench on the learned potential PET-MAD-S 1.6 (with VASP's single points, to correct its pressure), 6 runs (99 to 101 atoms): 3,677 to 5,063 s each on 4 vCPUs (Intel Xeon).", "r²SCAN+rVV10 relaxation in VASP, 6 runs (99 to 101 atoms): 252 to 1,903 s each on 16 vCPUs (AMD EPYC, Intel Xeon).", "r²SCAN response to a field in VASP, 4 runs (99 to 101 atoms): 826 to 1,698 s each on 16 vCPUs (AMD EPYC, Intel Xeon).", "r²SCAN+rVV10 force constants in VASP, 4 runs (99 to 101 atoms): 407 to 789 s each on 16 vCPUs (AMD EPYC, Intel Xeon).", "r²SCAN+rVV10 elastic constants in VASP, 5 runs (99 to 101 atoms): 430 to 973 s each on 16 vCPUs (AMD EPYC, Intel Xeon).", "HSE06 levels in VASP, 4 runs (99 to 101 atoms): 151 to 278 s each on 16 vCPUs (AMD EPYC, Intel Xeon).", "r²SCAN optical spectrum in VASP, 4 runs (99 to 101 atoms): 369 to 766 s each on 16 vCPUs (AMD EPYC, Intel Xeon)."]}